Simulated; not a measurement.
{"formula": "K4SI2", "space_group": "I4/mmm", "property": "relaxed structure and formation energy", "method": {"name": "r²SCAN+rVV10", "program": "dft"}, "notes": ["A learned potential took the relaxation's first steps, and DFT finished it. No distortion of lower symmetry was looked for, except any that an order of spins or orbitals brings, so the crystal may be unstable against one.", "The values with spin–orbit coupling rest on a further run, with no atom moved. All the others leave it out.", "The hull is built from a list of measured and predicted phases of these elements, in the same method. Most of those were relaxed by a learned potential and then loosely by DFT, which in a few left the potential's cell as it was.", "A label such as K1 counts that element's sites, in the structure's order.", "The formation energy is relative to bcc K, orthorhombic S₈ and solid I₂.", "Our list of phases has no other structure of this formula, so none was compared.", "The gap in r²SCAN+rVV10 is typically 20 to 30% too narrow, by our tests."], "structure": {"cell": {"a": 5.85, "c": 17.849}, "sites": [["K", "4c", 0, 0.5, 0], ["K", "4e", 0, 0, 0.1665], ["S", "2a", 0, 0, 0], ["I", "4e", 0, 0, 0.3599]], "relaxed_in": "r²SCAN+rVV10", "before_relaxation": {"source": "a calculated one from the Alexandria database", "space_group": "I4/mmm", "cell": {"a": 5.964, "c": 18.195}, "sites": [["K", "4c", 0, 0.5, 0], ["K", "4e", 0, 0, 0.1651], ["S", "2a", 0, 0, 0], ["I", "4e", 0, 0, 0.3568]]}}, "values": {"formation_energy_eV_per_atom": -1.425, "energy_above_hull_meV_per_atom": 87, "cohesive_energy_eV_per_atom": 2.81, "band_gap_eV": 1.89, "gap_is_direct": true, "least_direct_gap_eV": 1.89, "density_g_per_cm3": 2.4, "volume_Å3_per_atom": 43.64, "magnetic_order": "none", "formation_energy_with_spin_orbit_eV_per_atom": -1.417, "band_gap_with_spin_orbit_eV": 1.86, "least_direct_gap_with_spin_orbit_eV": 1.86, "dimensions_of_bonding": 3, "is_polar": false, "nearest_neighbours_Å": {"K–S": 2.93, "K–I": 3.45}, "neighbours": {"K1": "2 S at 2.93 Å (180° apart) and 4 I at 3.85 Å [KS₂I₄ octahedron, uneven bonds, angles 81 to 99°]", "K2": "1 S at 2.97 Å, 5 I (1 at 3.45 and 4 at 4.16 Å) and 4 K at 4.17 Å [KSI₅ octahedron, uneven bonds, angles 84 to 96°]", "S": "6 K (4 at 2.93 and 2 at 2.97 Å)", "I": "9 K (1 at 3.45, 4 at 3.85 and 4 at 4.16 Å)"}, "lowest_mixture_of_other_formulas": [{"formula": "KI", "space_group": "Fm-3m", "share_of_atoms": 0.571, "formation_energy_eV_per_atom": -1.693, "structure_is_from": "the Materials Project"}, {"formula": "K2S", "space_group": "Fm-3m", "share_of_atoms": 0.429, "formation_energy_eV_per_atom": -1.27, "structure_is_from": "the Materials Project"}], "energy_above_that_mixture_meV_per_atom": 87}, "notes_on_the_results": {"notes": ["No moments survive from a start with parallel spins.", "The band gap is direct, at Γ."], "on_the_method": {"known_error": "On compounds with a large volume per atom in our tests, it missed measured formation enthalpies by 0.06 eV per atom and volumes by 1.7% on average. Its competing phases and elements may have used any of our builds. Put on one zero, their energies agreed within 0.13 meV per atom in nine of ten, but about one magnetic run in fifty ended in another state."}}, "run_times": {"relaxation_and_ground_state": ["The learned potential PET-MAD, first guess at the structure, which DFT may not use (7 atoms): 12 s on 4 vCPUs (Intel Xeon).", "r²SCAN+rVV10 single point, 2 runs (7 atoms, 32 k-points): 6 s and 15 s (spin-polarised) on 4 vCPUs (Intel Xeon).", "r²SCAN+rVV10 relaxation (7 atoms, 32 k-points, 6 steps): 14 s on 4 vCPUs (Intel Xeon).", "r²SCAN+rVV10 relaxation (7 atoms, 147 k-points, 2 steps): 3 s on 16 vCPUs (AMD EPYC).", "r²SCAN+rVV10 single point with band energies, 2 runs (7 atoms, 32 k-points): 10 s (bands at 3 k-points) and 12 s (bands at 39 k-points) on 4 vCPUs (Intel Xeon).", "r²SCAN+rVV10+SOC single point with band energies (7 atoms, 32 k-points, bands at 7 k-points): 10 s on 16 vCPUs (Intel Xeon).", "Together these used 8.1 vCPU-minutes."]}}